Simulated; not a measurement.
{"formula": "TiFe4Si3", "space_group": "P4/mmm", "property": "electronic permittivity and Born charges", "method": {"name": "HSE06 perturbation theory, with the ions held, on the structure from r²SCAN", "program": "dft", "known_error": "In our tests of HSE06 on 19 crystals without moments, the electronic permittivity was typically 2% from the measured one, and at worst 35% too low."}, "notes": ["The indices and the reflectance, at normal incidence, hold well below the gap and above the vibrations, and the polarisability is by Clausius and Mossotti's relation. A single permittivity is a mean over directions, and the single index and the reflectance follow from the mean electronic permittivity. The principal indices are listed lowest first, and the birefringence is their spread.", "Tensors have x along a and y in the plane of a and b, and a Born tensor is that of the atom at its site's listed position, with a row for each direction of the field. An element's sites are numbered in the structure's order.", "The structure's stability wasn't tested in HSE06.", "The remaining notes are on the crystal's structure and ground state.", "In an intermetallic compound, boride, carbide or silicide of a transition metal, the gap in r²SCAN can be too wide as well as too narrow."], "caution": "Some of these results are doubtful; see the notes after them.", "structure": {"cell": {"a": 3.924, "c": 5.552}, "sites": [["Ti", "1a", 0, 0, 0], ["Fe", "4i", 0, 0.5, 0.2594], ["Si", "1b", 0, 0, 0.5], ["Si", "1c", 0.5, 0.5, 0], ["Si", "1d", 0.5, 0.5, 0.5]], "relaxed_in": "r²SCAN", "starting_structure": "a guess, made by putting other elements into another crystal's structure, and relaxing or resizing it with learned potentials"}, "values": {"electronic_permittivity": 19.9, "refractive_index": 4.47, "principal_refractive_indices": [4.372, 4.511, 4.511], "birefringence": 0.139, "reflectance_below_the_gap": 0.402, "electronic_polarisability_Å3_per_formula_unit": 17.6, "electronic_permittivity_tensor": [[20.3, 0, 0], [0, 20.3, 0], [0, 0, 19.1]], "born_charges_e": [{"site": "Ti", "mean": 5.03, "tensor": [[5.09, 0, 0], [0, 5.09, 0], [0, 0, 4.91]]}, {"site": "Fe", "mean": -4.62, "tensor": [[-4.31, 0, 0], [0, -4.89, 0], [0, 0, -4.66]]}, {"site": "Si1", "mean": 4.47, "tensor": [[4.34, 0, 0], [0, 4.34, 0], [0, 0, 4.73]]}, {"site": "Si2", "mean": 4.09, "tensor": [[4.25, 0, 0], [0, 4.25, 0], [0, 0, 3.79]]}, {"site": "Si3", "mean": 4.89, "tensor": [[4.73, 0, 0], [0, 4.73, 0], [0, 0, 5.22]]}]}, "ground_state": {"method": "r²SCAN", "program": "dft", "energy_above_hull_meV_per_atom": 0, "magnetic_order": "none"}, "notes_on_the_results": {"notes": ["Where the gap without exact exchange is narrow or closed, as it is here, HSE06's electronic permittivity can be far off."]}, "run_times": {"this_property": ["HSE06 single point (8 atoms, 96 k-points): 5 s on 16 vCPUs (AMD EPYC).", "HSE06 DFPT permittivity and Born charges with their ground state (8 atoms, 96 k-points, 800-point k-mesh for the field's response in a reduced basis, 1,440-point k-mesh for the sum of the electric susceptibility, 3×3×3 k-mesh for the exact exchange in that response): 4.5 min on 16 vCPUs (AMD EPYC).", "Together these used 73 vCPU-minutes."]}}